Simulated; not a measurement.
{"molecule": "Pt(C2Me2)(CO)2", "what": "How (2-butyne)dicarbonylplatinum ionises, takes up an electron and breaks into ions, in the gas", "formula": "C6H6O2Pt", "ligands": {"C2Me2": "2-butyne", "CO": "carbonyl"}, "about": "Each species is calculated as one molecule in vacuum, in its lowest form found. Molecules are chosen to fill series, and some have never been made.", "series": ["The ions of Pt(CO)2L (L neutral), in the gas", "Ions by the loss of L from Pt(CO)2L (L neutral), in the gas", "Ions by the loss of CO from Pt(CO)2L (L neutral), in the gas"], "method": {"program": "PySCF 2.15.1, with density fitting. Our own code converges most of its orbitals, by direct minimisation, moves the atoms, and does some of its sums in a faster order.", "structures": "Relaxed in ωB97X-D3(BJ) and def2-TZVP (def2-SVP on C and H past 12 atoms), with core potentials beyond Kr, and with diffuse s and p functions for an anion. Differences of its forces gave the harmonic vibrations. Hirshfeld's charges and spins rest on spherical, spin-restricted Hartree–Fock atoms in their ground configurations, with fractional fillings.", "search": "A neutral's shapes, conformers and spins were searched with the learned potential OrbMol-v2, and then with DFT. Each ion was relaxed in its likely spins, first in def2-SVP, from the neutral's structure, from forms that the potential proposed and, with up to 8 atoms, from stretched and bent ones. It's the lowest form that any start reached, even if its bonds changed. Other isomers weren't searched for, and may lie lower.", "energies": "Differences of single points on those structures, with all electrons and scalar relativity (X2C), in x2c-TZVPPall with diffuse s, p and d functions (on H, x2c-TZVPall with a diffuse s). Each electronic state is the lowest found in ωB97X-D3(BJ), and the other methods start from it. Open shells are unrestricted, and so is a singlet where that was found to lower it. The main method is ωB97M-V, whose VV10 term is added after convergence, and B2GP-PLYP is a double hybrid. Each species has the spin that is lowest in ωB97M-V, unless all three other functionals put another lower. PBE0, and r²SCAN more so, tend to spread a hole or an extra electron too widely, which makes such ions too stable. An anion counts only if it holds its electron, in ωB97M-V and at its own structure, since the energy of one that doesn't depends on the basis.", "shared_terms": "Every method's value includes the same spin–orbit shift, from two-component X2C with Boettger's screening, in a split-valence basis, with 30% exact and 70% non-collinear Slater exchange, whose spin part is scaled where a transition metal's spin would otherwise change. In tests that scaling itself lowered a state by up to 0.14 eV (2% of an ionisation energy), and which states had it isn't recorded. The shift can also miss much of a degenerate level's lowering, which matters most in small radicals of heavy metals. Adiabatic values and thresholds are for 0 K, with the same unscaled zero-point energies. Vertical ones have none. An affinity is positive where the anion lies below the neutral.", "neutrals_whose_search_was_refined_in_PBE0-D3(BJ)_in_dft": ["Pt(C2Me2)(CO)2", "Pt(CO)2", "MeC≡CMe", "CO"]}, "checks_against_measurements": ["On 24 measured vertical ionisation energies of transition metals' compounds (d⁰ and d¹⁰ halides and oxides, metallocenes and two carbonyls), ωB97M-V is off by a mean of 0.22 eV (2.3%), which passes the limit of 5% that was set beforehand, as do its trends. It had no case like this one, so this counts as unchecked.", "On 23 measured adiabatic ionisation energies of transition metals' compounds (small oxides, carbonyls, Cp compounds and three monofluorides), ωB97M-V is off by a mean of 0.22 eV (2.9%), which passes the limit of 5% that was set beforehand, as do its trends. It had no case like this one, so this counts as unchecked.", "On 36 measured adiabatic electron affinities of transition metals' compounds (mostly oxides and carbonyls, with only two halides), ωB97M-V is off by a mean of 0.20 eV (9.8%), which passes the limit of 12% that was set beforehand, as do its trends. It had no case like this one, so this counts as unchecked.", "On 14 measured vertical detachment energies (two thirds of them of metal halides' closed-shell anions), ωB97M-V is off by a mean of 0.13 eV (2.7%), but that is too few to judge. It gave no value for 1 more. Its mean signed error is -2.0%, and its largest is 0.22 eV. Its differences between related molecules are 17% off, and 5 of the 5 that are clearly not zero have the right sign. The other methods' mean errors are PBE0-D3(BJ) 11.1% on 14, r²SCAN-D4 15.0% on 14, B2GP-PLYP-D3(BJ) 5.4% on 14, CCSD(T) 1.2% on 14.", "On 16 measured thresholds of dissociative ionisation (of halomethanes, three hydrides and three carbonyls), ωB97M-V is off by a mean of 0.25 eV (2.1%), which passes the limit of 3% that was set beforehand, as do its trends. It had no case like this one, so this counts as unchecked.", "Vertical affinities and the other thresholds have no check of their own."], "check_of_the_search": "120 of these molecules, of up to 25 atoms, were drawn at random and calculated again from other starts, with twice the search. Of 63 main-group ones, 59 kept their ionisation energies and adiabatic affinity within 0.05 eV (about 0.5% of an ionisation energy), and in 1 a value changed by over 0.2 eV or only one search found the ion. Of 57 with a transition metal, 54 kept their ionisation energies and adiabatic affinity within 0.05 eV (about 0.5% of an ionisation energy), and in none a value changed by over 0.2 eV or only one search found the ion.", "check_in_a_second_code": "Psi4 1.11 repeated ωB97M-V's single points for 56 small molecules drawn at random, from its own first guess and with no search for the electronic state. Of 99 adiabatic ionisation energies and affinities, 88 agree within 0.02 eV (about 0.2% of an ionisation energy, or 1% of an affinity), and 9 differ by over 0.1 eV. In 8 of those Psi4's total energies are the higher, as they would be if it stopped in a higher state. The median difference is 0.3 meV. ", "doubts": ["Some of these results are doubtful; see the notes after them."], "ionisation": {"vertical_ionisation_energy": {"eV": {"ωB97M-V": 8.31, "PBE0-D3(BJ)": 8.28, "r²SCAN-D4": 8.21, "B2GP-PLYP-D3(BJ)": 8.38}, "agreement": "They agree on its sign, and span 0.17 eV (2% of ωB97M-V's).", "of_which_eV": {"spin–orbit": -0.05}}, "adiabatic_ionisation_energy": {"eV": {"ωB97M-V": 7.99, "PBE0-D3(BJ)": 8.02, "r²SCAN-D4": 8.02, "B2GP-PLYP-D3(BJ)": 8.13}, "agreement": "They agree on its sign, and span 0.14 eV (2% of ωB97M-V's).", "of_which_eV": {"zero-point": -0.05, "spin–orbit": -0.04}}, "the_ion's_relaxation_from_the_neutral's_structure_in_ωB97M-V_eV": -0.29, "the_orbital_that_is_emptied_in_ωB97M-V": {"percent_on": {"C 2p": 60, "Pt 5d": 28, "H 1s": 6, "O 2p": 4}, "rms_radius_Å": 1.9, "without_that_electron_it_is_a": "doublet"}}, "attachment": {"adiabatic_electron_affinity": {"eV": {"ωB97M-V": -0.02, "PBE0-D3(BJ)": 0.17, "r²SCAN-D4": 0.27, "B2GP-PLYP-D3(BJ)": 0.06}, "agreement": "They leave its sign open, as one is within 0.05 eV of zero, and span 0.29 eV.", "of_which_eV": {"zero-point": 0.07, "spin–orbit": 0.01}}, "anion's_vertical_detachment_energy": {"eV": {"ωB97M-V": 0.06, "PBE0-D3(BJ)": 0.23, "r²SCAN-D4": 0.28, "B2GP-PLYP-D3(BJ)": 0.09}, "agreement": "They agree on its sign, and span 0.22 eV (367% of ωB97M-V's).", "of_which_eV": {"spin–orbit": 0.01}}, "the_extra_electron's_orbital_in_the_relaxed_anion_in_ωB97M-V": {"percent_on": {"C 2p": 56, "O 2p": 17, "Pt 5d": 7, "beyond the free atoms' filled and partly filled shells": 19}, "rms_radius_Å": 2.6, "without_that_electron_it_is_a": "singlet"}, "notes": ["At the neutral's structure, Pt(C2Me2)(CO)2⁻ isn't bound in these calculations, so no vertical affinity is given.", "In ωB97M-V the anion lies above the neutral and a free electron, so it's at best metastable."]}, "breaking": {"a_threshold_is": "The least energy that an electron has to bring, for two parts at rest in their lowest forms. An ion can appear later than that, since no barrier or rate of breaking is calculated, and attachment happens only at the molecule's resonances, which aren't calculated either. A negative threshold means that the step gives out energy. To break a bond into neutrals or an ion pair, an electron usually has to excite the molecule first, which can take several eV more than the energy given. Only the breaks that are listed were calculated, and another, such as one within a ligand or the loss of H2 or HX, may need less.", "breaks": [{"parts": [{"species": "Pt(CO)2", "name": "dicarbonylplatinum", "spins": {"Pt(CO)2": "singlet", "Pt(CO)2⁺": "doublet", "Pt(CO)2⁻": "doublet"}, "in_ωB97M-V_eV": {"adiabatic ionisation energy": 8.71, "adiabatic electron affinity": 0.83}}, {"species": "MeC≡CMe", "name": "2-butyne", "spins": {"MeC≡CMe": "singlet", "MeC≡CMe⁺": "doublet"}, "in_ωB97M-V_eV": {"adiabatic ionisation energy": 9.22}, "notes": ["No form of MeC≡CMe⁻ was found that holds its electron and lies less than 1 eV above MeC≡CMe, in ωB97X-D3(BJ) and without zero-point energy."]}], "thresholds": [{"bond dissociation energy at 0 K": "Pt(C2Me2)(CO)2 → Pt(CO)2 + MeC≡CMe", "eV": {"ωB97M-V": 1.24, "PBE0-D3(BJ)": 1.39, "r²SCAN-D4": 1.46, "B2GP-PLYP-D3(BJ)": 1.31}, "agreement": "They agree on its sign, and span 0.22 eV (18% of ωB97M-V's).", "of_which_eV": {"zero-point": -0.06, "spin–orbit": 0.12}}, {"dissociative ionisation": "e⁻ + Pt(C2Me2)(CO)2 → Pt(CO)2⁺ + MeC≡CMe + 2 e⁻", "eV": {"ωB97M-V": 9.94, "PBE0-D3(BJ)": 10.4, "r²SCAN-D4": 10.76, "B2GP-PLYP-D3(BJ)": 10.48}, "agreement": "They agree on its sign, and span 0.82 eV (8% of ωB97M-V's).", "of_which_eV": {"zero-point": -0.04, "spin–orbit": 0.05}, "dissociation_energy_of_Pt(C2Me2)(CO)2⁺_into_these_in_ωB97M-V_eV": 1.96}, {"dissociative ionisation": "e⁻ + Pt(C2Me2)(CO)2 → Pt(CO)2 + MeC≡CMe⁺ + 2 e⁻", "eV": {"ωB97M-V": 10.46, "PBE0-D3(BJ)": 10.51, "r²SCAN-D4": 10.44, "B2GP-PLYP-D3(BJ)": 10.67}, "agreement": "They agree on its sign, and span 0.23 eV (2% of ωB97M-V's).", "of_which_eV": {"zero-point": -0.17, "spin–orbit": 0.12}, "dissociation_energy_of_Pt(C2Me2)(CO)2⁺_into_these_in_ωB97M-V_eV": 2.47}, {"dissociative attachment": "e⁻ + Pt(C2Me2)(CO)2 → Pt(CO)2⁻ + MeC≡CMe", "eV": {"ωB97M-V": 0.41, "PBE0-D3(BJ)": 0.33, "r²SCAN-D4": 0.27, "B2GP-PLYP-D3(BJ)": 0.43}, "agreement": "They agree on its sign, and span 0.16 eV (39% of ωB97M-V's).", "of_which_eV": {"zero-point": -0.08, "spin–orbit": 0.05}, "dissociation_energy_of_Pt(C2Me2)(CO)2⁻_into_these_in_ωB97M-V_eV": 0.39}, {"ion pair": "e⁻ + Pt(C2Me2)(CO)2 → Pt(CO)2⁻ + MeC≡CMe⁺ + e⁻", "eV": {"ωB97M-V": 9.63, "PBE0-D3(BJ)": 9.45, "r²SCAN-D4": 9.25, "B2GP-PLYP-D3(BJ)": 9.79}, "agreement": "They agree on its sign, and span 0.54 eV (6% of ωB97M-V's).", "of_which_eV": {"zero-point": -0.19, "spin–orbit": 0.05}}]}, {"parts": [{"species": "Pt(C2Me2)(CO)", "name": "(2-butyne)(carbonyl)platinum", "spins": {"Pt(C2Me2)(CO)": "singlet", "Pt(C2Me2)(CO)⁺": "doublet", "Pt(C2Me2)(CO)⁻": "doublet"}, "in_ωB97M-V_eV": {"adiabatic ionisation energy": 7.73, "adiabatic electron affinity": 0.66}}, {"species": "CO", "name": "carbon monoxide", "spins": {"CO": "singlet", "CO⁺": "doublet"}, "in_ωB97M-V_eV": {"adiabatic ionisation energy": 14.21}, "notes": ["No form of CO⁻ was found that holds its electron and lies less than 1 eV above CO, in ωB97X-D3(BJ) and without zero-point energy."]}], "thresholds": [{"bond dissociation energy at 0 K": "Pt(C2Me2)(CO)2 → Pt(C2Me2)(CO) + CO", "eV": {"ωB97M-V": 1.3, "PBE0-D3(BJ)": 1.54, "r²SCAN-D4": 1.62, "B2GP-PLYP-D3(BJ)": 1.37}, "agreement": "They agree on its sign, and span 0.32 eV (25% of ωB97M-V's).", "of_which_eV": {"zero-point": -0.11, "spin–orbit": 0.09}}, {"dissociative ionisation": "e⁻ + Pt(C2Me2)(CO)2 → Pt(C2Me2)(CO)⁺ + CO + 2 e⁻", "eV": {"ωB97M-V": 9.03, "PBE0-D3(BJ)": 9.49, "r²SCAN-D4": 9.78, "B2GP-PLYP-D3(BJ)": 9.58}, "agreement": "They agree on its sign, and span 0.75 eV (8% of ωB97M-V's).", "of_which_eV": {"zero-point": -0.11, "spin–orbit": -0.13}, "dissociation_energy_of_Pt(C2Me2)(CO)2⁺_into_these_in_ωB97M-V_eV": 1.04}, {"dissociative ionisation": "e⁻ + Pt(C2Me2)(CO)2 → Pt(C2Me2)(CO) + CO⁺ + 2 e⁻", "eV": {"ωB97M-V": 15.51, "PBE0-D3(BJ)": 15.52, "r²SCAN-D4": 15.45, "B2GP-PLYP-D3(BJ)": 15.39}, "agreement": "They agree on its sign, and span 0.13 eV (1% of ωB97M-V's).", "of_which_eV": {"zero-point": -0.1, "spin–orbit": 0.09}, "dissociation_energy_of_Pt(C2Me2)(CO)2⁺_into_these_in_ωB97M-V_eV": 7.52}, {"dissociative attachment": "e⁻ + Pt(C2Me2)(CO)2 → Pt(C2Me2)(CO)⁻ + CO", "eV": {"ωB97M-V": 0.63, "PBE0-D3(BJ)": 0.71, "r²SCAN-D4": 0.71, "B2GP-PLYP-D3(BJ)": 0.69}, "agreement": "They agree on its sign, and span 0.08 eV (13% of ωB97M-V's).", "of_which_eV": {"zero-point": -0.14, "spin–orbit": 0.03}, "dissociation_energy_of_Pt(C2Me2)(CO)2⁻_into_these_in_ωB97M-V_eV": 0.61}, {"ion pair": "e⁻ + Pt(C2Me2)(CO)2 → Pt(C2Me2)(CO)⁻ + CO⁺ + e⁻", "eV": {"ωB97M-V": 14.85, "PBE0-D3(BJ)": 14.69, "r²SCAN-D4": 14.54, "B2GP-PLYP-D3(BJ)": 14.72}, "agreement": "They agree on its sign, and span 0.31 eV (2% of ωB97M-V's).", "of_which_eV": {"zero-point": -0.14, "spin–orbit": 0.03}}]}], "notes": ["In ωB97M-V the lowest dissociative ionisation here is e⁻ + Pt(C2Me2)(CO)2 → Pt(C2Me2)(CO)⁺ + CO + 2 e⁻, at 9.03 eV. It's the lowest in the other methods too.", "In ωB97M-V the lowest dissociative attachment here is e⁻ + Pt(C2Me2)(CO)2 → Pt(CO)2⁻ + MeC≡CMe, at 0.41 eV. It's the lowest in the other methods too."]}, "structures": [{"species": "Pt(C2Me2)(CO)2", "spin": "singlet", "in_ωB97X-D3(BJ)": {"parts": [{"part": "Pt", "count": 1, "Hirshfeld_charge_e": 0.17}, {"part": "C2Me2", "count": 1, "distances_Å": {"Pt–C": [2.045, 2.045]}, "Hirshfeld_charge_e": -0.12}, {"part": "CO", "count": 2, "distances_Å": {"Pt–C": 1.939}, "Hirshfeld_charge_e": -0.03}], "angles_degrees": {"C–Pt–C": [103], "C–Pt–C2Me2": [128, 129]}, "zero_point_energy_eV": 2.805, "atoms_Å": "Pt 0.000 0.000 0.000; C -1.280 -3.016 -0.560; C -0.233 -2.020 -0.215; C 0.992 -1.785 0.115; C 2.343 -2.320 0.418; H -2.122 -2.953 0.147; H -0.878 -4.041 -0.535; H -1.683 -2.822 -1.565; H 2.363 -3.418 0.340; H 2.653 -2.036 1.436; H 3.089 -1.906 -0.277; C -1.679 0.903 -0.353; O -2.679 1.404 -0.563; C 1.205 1.461 0.417; O 1.934 2.299 0.665"}}, {"species": "Pt(C2Me2)(CO)2⁺", "spin": "doublet", "⟨S²⟩_in_ωB97M-V": 0.75, "starts_relaxed": {"by the learned potential": 22, "by DFT": 3}, "in_ωB97X-D3(BJ)": {"parts": [{"part": "Pt", "count": 1, "Hirshfeld_charge_e": 0.33, "Hirshfeld_spin": 0.34}, {"part": "C2Me2", "count": 1, "distances_Å": {"Pt–C": [1.966, 1.966]}, "Hirshfeld_charge_e": 0.36, "Hirshfeld_spin": 0.6}, {"part": "CO", "count": 2, "distances_Å": {"Pt–C": 2.038}, "Hirshfeld_charge_e": 0.16, "Hirshfeld_spin": 0.03}], "angles_degrees": {"C–Pt–C": [102], "C–Pt–C2Me2": [129]}, "zero_point_energy_eV": 2.759, "atoms_Å": "Pt 0.000 0.000 0.000; C -1.239 -2.968 -0.626; C -0.270 -1.933 -0.240; C 1.000 -1.688 0.124; C 2.306 -2.289 0.429; H -2.164 -2.859 -0.036; H -0.831 -3.981 -0.507; H -1.525 -2.811 -1.680; H 2.243 -3.381 0.536; H 2.740 -1.839 1.335; H 2.996 -2.050 -0.400; C -1.767 0.969 -0.299; O -2.783 1.418 -0.470; C 1.258 1.557 0.383; O 2.023 2.352 0.596"}}, {"species": "Pt(C2Me2)(CO)2⁻", "spin": "doublet", "⟨S²⟩_in_ωB97M-V": 0.76, "starts_relaxed": {"by the learned potential": 22, "by DFT": 2}, "in_ωB97X-D3(BJ)": {"parts": [{"part": "Pt", "count": 1, "Hirshfeld_charge_e": 0.04, "Hirshfeld_spin": 0.26}, {"part": "C2Me2", "count": 1, "distances_Å": {"Pt–C": [2.08, 2.081]}, "Hirshfeld_charge_e": -0.39, "Hirshfeld_spin": 0.09}, {"part": "CO", "count": 2, "distances_Å": {"Pt–C": 1.917}, "Hirshfeld_charge_e": -0.33, "Hirshfeld_spin": 0.33}], "angles_degrees": {"C–Pt–C": [108], "C–Pt–C2Me2": [126]}, "zero_point_energy_eV": 2.734, "atoms_Å": "Pt 0.000 0.000 0.000; C -1.254 -3.064 -0.574; C -0.222 -2.057 -0.222; C 0.995 -1.823 0.122; C 2.338 -2.372 0.436; H -2.110 -2.998 0.118; H -0.857 -4.095 -0.541; H -1.649 -2.874 -1.586; H 2.368 -3.473 0.348; H 2.638 -2.096 1.461; H 3.098 -1.947 -0.242; C -1.701 0.825 -0.316; O -2.752 1.289 -0.526; C 1.260 1.397 0.371; O 2.056 2.215 0.614"}}], "notes_on_the_results": {"doubts": ["ωB97M-V lies 0.46 eV outside the other functionals' range for e⁻ + Pt(C2Me2)(CO)2 → Pt(C2Me2)(CO)⁺ + CO + 2 e⁻ (and over 0.3 eV for 1 more threshold), so the main value is unsure. In smaller compounds of transition metals where it did so, CCSD(T) usually lay towards the others.", "Pt(C2Me2)(CO)2⁻ holds its electron so weakly that more diffuse functions might bind it markedly more."]}, "run_times": ["ωB97X-D3(BJ) relaxations of a neutral species, with its vibrations, and its single points in four functionals and with spin–orbit coupling, and its ions at that structure, its Hartree–Fock orbitals and its dipole in small fields, in PySCF, 2 runs (13 to 15 atoms): 895 to 1,168 s each on 8 vCPUs (AMD EPYC, Intel Xeon).", "search over the ions' shapes, conformers and spins, with the learned potential OrbMol-v2, 4 runs (5 to 15 atoms): 21 to 68 s each on 4 vCPUs (AMD EPYC).", "ωB97X-D3(BJ) relaxations of a cation, with its vibrations, and its single points in four functionals and with spin–orbit coupling, in PySCF, 2 runs (13 to 15 atoms): 414 to 1,285 s each on 8 vCPUs (AMD EPYC).", "ωB97X-D3(BJ) relaxations of an anion, with its vibrations, and its single points in four functionals and with spin–orbit coupling, in PySCF, 2 runs (13 to 15 atoms): 791 to 1,644 s each on 8 vCPUs (AMD EPYC, Intel Xeon).", "ωB97X-D3(BJ) relaxations of a neutral species, with its vibrations, and its single points in four functionals and with spin–orbit coupling, and its ions at that structure, its Hartree–Fock orbitals and its dipole in small fields, in PySCF, 3 runs (2 to 10 atoms): 21 to 701 s each on 4 vCPUs (AMD EPYC).", "ωB97X-D3(BJ) relaxations of a cation, with its vibrations, and its single points in four functionals and with spin–orbit coupling, in PySCF, 3 runs (2 to 10 atoms): 26 to 371 s each on 4 vCPUs (AMD EPYC, Intel Xeon).", "ωB97X-D3(BJ) relaxations of an anion, with its vibrations, and its single points in four functionals and with spin–orbit coupling, in PySCF (5 atoms): 632 s on 4 vCPUs (Intel Xeon).", "ωB97X-D3(BJ) relaxations of an anion, in PySCF, 2 runs (2 to 10 atoms): 14 to 78 s each on 4 vCPUs (AMD EPYC).", "search over shapes, conformers and spins, with the learned potential OrbMol-v2 (13 atoms): 28 s on 4 vCPUs (AMD EPYC)."]}